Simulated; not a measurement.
{"material": "amorphous Si₇₄Al₂₆ oxynitride with 68% N", "family": "silicate glasses and oxynitrides", "design": {"base": "Si", "second": "Al", "second_percent": 26, "third": null, "third_percent": 0, "fourth": null, "fourth_percent": 0, "nitrogen": 68}, "nominal_atomic_percent": {"Al": 10.85, "N": 39.61, "O": 18.64, "Si": 30.89}, "method": "The learned potential PET-MAD-S 1.6 cooled 6 melts of about 98 atoms (starting temperature 3900 to 4200 K) at 86 to 92 K/ps, with its pressure corrected to DFT's, to 45% of their starting temperature, and then to 300 K in a few ps. r²SCAN+rVV10 then relaxed each glass's atoms and volume at 0 K. Springs kept the hot anions from pairing. So fast a quench leaves more disorder than a real glass has, and the composition may really crystallise or unmix. VASP then calculated the cells in r²SCAN+rVV10 at one k-point, without spin. A cell counts as relaxed if no force is over 0.15 eV/Å. A learned potential proposes how the ions follow a strain or a field, and directions in which it slides are pinned. That can leave one cell's modulus a fifth too high. The moduli are Voigt's averages, an upper bound. Neighbours are counted within 1.32 times the cation's usual distance to its three nearest anions, and their means are over the cations. The mean bond length averages each kind of bond's median. The formation energy is from the elements' crystals and molecules, whose runs had their own cutoff and k-meshes, with no correction. The electrons' responses are plain r²SCAN's. The spectrum is of independent electrons on a finer mesh, with the empty bands raised by HSE06's shift. Tauc's line is fitted where α is 30,000 to 200,000 per cm, and no gap is given where it ends well below the cells' lowest transitions. The index is at 633 nm, from ε∞ in a finite field, with that spectrum's dispersion.", "check_against_measurements": {"summary": "Against measurements on dense films and bulk glasses of oxides and oxynitrides, this method's mean error, and its root-mean-square error in a change, were: density 1% low and 5% (45 cases); Young's modulus 18% low and 21% (29 cases); index 1% high and 3% (34 cases); dielectric constant κ 3% low and 37% (76 cases); Tauc gap 13% low and 23% (31 cases, and 1 with no value). Over amorphous materials of all sorts, they were 1% high and 2% for 50 bond lengths, and 1% high and 13% for 53 coordination numbers. No formation energy or thermal conductivity was compared.", "properties": {"density": {"bar": "met", "least_change_taken_as_resolved": "12%"}, "Young's modulus": {"bar": "missed, with an error in a change of 21% (23% among films), against a bar of 11% and 64% for predicting no change", "least_change_taken_as_resolved": "26%"}, "refractive index": {"bar": "missed, with an error in a change of 4.1% among films, against a bar of 3.5% and 19% for predicting no change", "least_change_taken_as_resolved": "7%"}, "dielectric constant κ": {"bar": "missed, with an error in a change of 37% (45% among films), against a bar of 15% and 90% for predicting no change", "least_change_taken_as_resolved": "45%"}, "Tauc gap": {"bar": "missed, with an error in a change of 23%, against a bar of 9% and 39% for predicting no change", "least_change_taken_as_resolved": "26%"}, "mean bond length": {"bar": "missed, with an error in a change of 2.7% among films, against a bar of 2% and 22% for predicting no change", "least_change_taken_as_resolved": "4%"}, "mean coordination number": {"bar": "missed, with an error in a change of 13% (15% among films), against a bar of 10% and 69% for predicting no change", "least_change_taken_as_resolved": "17%"}}}, "density_g_per_cm3": {"mean": 2.943, "standard_error": 0.009, "cells": 6}, "youngs_modulus_gpa": {"mean": 197.932, "standard_error": 6.083, "cells": 6}, "refractive_index": {"mean": 1.892, "standard_error": 0.005, "cells": 4}, "static_dielectric_constant": {"mean": 8.033, "standard_error": 0.204, "cells": 4}, "tauc_gap_ev": {"mean": 5.052, "standard_error": 0.157, "cells": 4}, "mean_coordination": {"mean": 4.057, "standard_error": 0.014, "cells": 6}, "mean_bond_length_angstrom": {"mean": 1.754, "standard_error": 0.001, "cells": 6}, "formation_energy_ev_per_atom": {"mean": -1.679, "standard_error": 0.007, "cells": 6}, "reuss_lower_bound_on_youngs_modulus_gpa": 179.128, "neighbours": {"Al": {"N": {"number": 2.812, "median_distance_angstrom": 1.888}, "O": {"number": 1.406, "median_distance_angstrom": 1.838}}, "N": {"Al": {"number": 0.769, "median_distance_angstrom": 1.888}, "Si": {"number": 2.376, "median_distance_angstrom": 1.728}}, "O": {"Al": {"number": 0.826, "median_distance_angstrom": 1.838}, "Si": {"number": 1.578, "median_distance_angstrom": 1.656}}, "Si": {"N": {"number": 3.055, "median_distance_angstrom": 1.728}, "O": {"number": 0.945, "median_distance_angstrom": 1.656}}}, "spectrum": {"note": "Near and below the gap it includes the defect states that so fast a quench leaves.", "photon_energy_ev": [4.1, 4.6, 5.1, 5.6, 6.1, 6.6, 7.1, 7.6, 8.1], "epsilon_2": [0.0, 0.018, 0.082, 0.183, 0.419, 0.8, 1.282, 1.901, 2.504]}, "notes_on_the_results": {"remarks": ["HSE06's highest filled and lowest empty levels at Γ, which may be a defect's, lie 4.80, 4.53, 4.65, 4.29 eV apart in the cells. It puts the six levels on each side of the gap 0.92 eV further apart, on average, than r²SCAN does.", "Tauc's line is fitted to the cells' mean r²SCAN spectrum of independent electrons, raised by that much, where α is 30,000 to 200,000 cm⁻¹. α first reaches 10,000 cm⁻¹ at 5.10 eV and 100,000 cm⁻¹ at 6.50 eV.", "The cells' own indices are 1.904, 1.890, 1.879, 1.893, and those cells' mean density is 2.947 g/cm³."]}, "run_times": ["melt and quench on the learned potential PET-MAD-S 1.6 (with VASP's single points, to correct its pressure), 6 runs (96 to 103 atoms): 4,133 to 4,605 s each on 4 vCPUs (Intel Xeon).", "r²SCAN+rVV10 relaxation in VASP, 6 runs (96 to 103 atoms): 281 to 454 s each on 16 vCPUs (AMD EPYC).", "r²SCAN response to a field in VASP, 4 runs (96 to 103 atoms): 607 to 1,044 s each on 16 vCPUs (AMD EPYC).", "r²SCAN+rVV10 force constants in VASP, 4 runs (96 to 103 atoms): 397 to 590 s each on 16 vCPUs (AMD EPYC, Intel Xeon).", "r²SCAN+rVV10 elastic constants in VASP, 6 runs (96 to 103 atoms): 381 to 813 s each on 16 vCPUs (AMD EPYC).", "HSE06 levels in VASP, 4 runs (96 to 103 atoms): 80 to 176 s each on 16 vCPUs (AMD EPYC, Intel Xeon).", "r²SCAN optical spectrum in VASP, 4 runs (96 to 103 atoms): 243 to 470 s each on 16 vCPUs (AMD EPYC)."]}